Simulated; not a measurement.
{"material": "amorphous Al₅₇B₄₃ oxide", "nominal_atomic_percent": {"Al": 22.8, "B": 17.2, "O": 60.0}, "how_its_cells_were_made": "The learned potential PET-MAD-S 1.6 cooled 6 melts of about 100 atoms (starting temperature 3300 to 3700 K) at 90 to 100 K/ps, with its pressure corrected to DFT's, to 45% of their starting temperature, and then to 300 K in a few ps. VASP, in r²SCAN+rVV10 without spin, then relaxed each glass's atoms and volume at 0 K. Springs kept the hot anions from pairing. So fast a quench leaves more disorder than a real glass has, and the composition may really crystallise or unmix.", "cell": "Number 5 of 6. One cell's values scatter about the glass's.", "atoms_in_the_cell": {"Al": 23, "B": 17, "O": 60}, "structure": {"method": "A learned potential's quench, last relaxed in r²SCAN+rVV10 by our DFT code.", "cubic_cell_side_angstrom": 10.273, "positions_angstrom": {"Al": [[9.61, 3.72, 2.91], [8.19, 0.22, 0.27], [4.85, 6.58, 0.16], [6.74, 1.65, 8.66], [8.18, 6.73, 3.35], [2.26, 2.75, 9.27], [2.74, 4.56, 1.14], [0.86, 6.24, 3.07], [4.7, 2.94, 7.01], [0.8, 0.94, 4.26], [6.72, 8.71, 8.3], [9.7, 2.17, 6.92], [3.86, 7.91, 8.07], [3.58, 2.19, 3.6], [8.85, 7.22, 7.01], [6.09, 5.51, 8.19], [2.35, 6.14, 5.72], [1.69, 7.53, 0.37], [0.59, 8.61, 5.02], [2.2, 3.01, 6.15], [4.34, 4.98, 3.15], [2.24, 0.3, 1.42], [9.84, 9.03, 2.08]], "B": [[6.42, 7.57, 1.62], [0.49, 1.13, 9.4], [6.19, 0.8, 3.01], [8.38, 3.79, 8.68], [4.85, 0.21, 6.99], [7.07, 4.17, 2.97], [8.59, 1.12, 3.05], [9.26, 7.94, 9.78], [2.64, 9.74, 6.38], [4.93, 3.67, 9.88], [8.69, 9.68, 6.45], [6.96, 6.61, 5.72], [6.87, 2.85, 0.99], [0.03, 4.03, 0.03], [4.67, 5.82, 5.87], [0.16, 4.89, 6.53], [5.07, 9.7, 1.34]], "O": [[7.27, 6.3, 7.02], [5.59, 7.27, 8.71], [3.7, 0.33, 6.27], [9.56, 3.89, 6.45], [0.7, 1.97, 8.32], [0.9, 2.02, 5.66], [8.93, 0.4, 1.92], [3.71, 6.64, 6.75], [3.23, 7.43, 9.73], [1.67, 6.15, 1.53], [5.19, 4.7, 6.71], [7.4, 0.95, 3.68], [5.04, 9.33, 7.7], [5.91, 4.42, 3.52], [9.72, 8.68, 6.33], [9.68, 0.44, 9.61], [5.69, 1.3, 7.03], [9.78, 3.74, 1.21], [5.29, 8.34, 1.12], [8.78, 8.68, 0.59], [7.4, 4.63, 8.87], [1.74, 9.87, 5.35], [7.5, 9.07, 6.73], [3.7, 2.8, 5.28], [5.39, 2.84, 8.76], [6.21, 0.09, 1.8], [9.65, 4.11, 9.13], [1.56, 4.66, 6.29], [3.2, 3.68, 2.71], [8.2, 4.94, 3.21], [1.43, 4.1, 10.17], [0.22, 7.41, 9.74], [3.04, 2.84, 7.69], [3.73, 5.5, 4.75], [4.09, 5.74, 1.59], [3.89, 10.26, 1.1], [7.45, 3.04, 2.24], [1.29, 9.05, 1.38], [9.59, 1.99, 3.54], [2.48, 8.81, 7.34], [9.0, 0.69, 6.3], [2.14, 1.16, 3.03], [10.24, 6.19, 6.81], [5.79, 3.57, 0.76], [6.54, 6.46, 0.89], [4.84, 5.06, 9.41], [1.46, 7.14, 4.56], [8.4, 7.83, 8.7], [6.98, 10.19, 9.23], [7.42, 1.93, 0.15], [7.04, 7.88, 2.76], [8.11, 6.96, 5.07], [3.6, 3.29, 0.06], [5.7, 6.62, 5.27], [0.55, 4.68, 3.66], [9.74, 7.31, 2.77], [8.21, 2.53, 8.04], [5.05, 1.31, 3.46], [1.65, 1.24, 10.25], [10.24, 9.66, 3.74]]}}, "density": {"method": "The volume that VASP's r²SCAN+rVV10 gave after the learned potential's quench.", "known_error": "It was 4% from the measured density (root mean square) in 45 oxide glasses and dense films.", "g_per_cm3": 2.7}, "thermal_conductivity": {"method": "Calculated by the harmonic theory of Allen and Feldman, in r²SCAN+rVV10 without spin, by our plane-wave PAW DFT code. That relaxed the cell's atoms again at its volume, to 0.003 eV/Å, and found its force constants by perturbation theory, at 500 eV and Γ. They were interpolated to 4×4×4 wavevectors, with the long-ranged forces of the Born charges. A mode's diffusivity sums its couplings to the others by the heat flux, and we gave that sum's delta function a Gaussian's standard deviation of 1.7 meV, which is four spacings of the lower half of the modes. The modes have Bose–Einstein statistics, and the structure is frozen at every temperature. Anharmonicity, the long free paths of sound waves, any electrons' heat and a film's interfaces are left out.", "known_error": "It usually reads low, and it failed its check on films. For about 55 bulk oxide glasses at room temperature, it gave a median 0.8 of the measured value, and 0.65 to 1.1 for eight in ten. About a quarter of those were measured as diffusivities, which we multiplied by our own heat capacities. For 19 oxide and nitride films the median was 0.8 too, but that range was 0.5 to 1.6, and it predicted the changes between one laboratory's films no better than assuming none. In–Zn and In–Ga–Zn oxides read 0.45 to 0.75, and no oxide of Hf or Zr could be checked. Other temperatures are nearly unchecked, and the cold values can be much lower still, as Si₃N₄'s was at 100 K.", "at_300_k_w_per_m_k": 1.08, "along_x_y_and_z_at_300_k_w_per_m_k": [1.22, 1.05, 0.951], "by_temperature_w_per_m_k": {"100 K": 0.44, "150 K": 0.672, "200 K": 0.848, "250 K": 0.979, "300 K": 1.08, "400 K": 1.2, "500 K": 1.28, "600 K": 1.33}}, "dielectric_response": {"method": "Perturbation theory in r²SCAN+rVV10 by our DFT code, on a shifted 2×2×2 mesh, with the ions' part from the harmonic modes at Γ. One soft mode can dominate that part in a cell.", "known_error": "These weren't themselves checked against measurements. In 356 oxide cells both constants were a median 2% above those of a method in VASP, whose static constant erred by about 25% against measured oxides. That one was 1.6 to 1.8 times too high for five of nine films with much La or Zr, and only 0.4 to 0.6 of the four highest measured constants, those of Nb₂O₅, SrTa₂O₆, LaLuO₃ and a bismuth borate.", "electronic_dielectric_constant": 2.57, "static_dielectric_constant": 5.98, "mean_born_charges_e": {"Al": 2.83, "B": 2.18, "O": -1.7}}, "run_times": ["r²SCAN+rVV10 relaxation, perturbation theory with a field and Allen–Feldman sums in our DFT code (100 atoms): 339 s on 16 vCPUs (AMD EPYC)."]}